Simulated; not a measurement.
{"material": "Ba₀.₅Ca₀.₅Zr₀.₇₅Ti₀.₂₅O₃/La₀.₅Y₀.₅LuO₃ on PrScO₃(001)", "family": "junctions of perovskite oxides", "design": {"substrate": "PrScO3", "face": "001", "first": "Ba0.5Ca0.5Zr0.75Ti0.25O3", "second": "La0.5Y0.5LuO3"}, "junction": "Ba₀.₅Ca₀.₅Zr₀.₇₅Ti₀.₂₅O₃/La₀.₅Y₀.₅LuO₃ on PrScO₃(001)", "structure": "perovskite", "substrate": "PrScO₃", "face": "(001)", "method": {"program": "dft", "version": "0.2.0 for most permittivities and relaxations of superlattices", "settings": "PAW at 520 eV. Each layer is relaxed in r²SCAN as a strained bulk crystal. Its band edges are those of a dielectric-dependent hybrid, which is PBE0 with its share of exact exchange set once to the inverse of the layer's electronic permittivity in r²SCAN. r²SCAN adds the shifts from a finer k-mesh and from spin–orbit coupling. The potentials at the atoms of an r²SCAN superlattice line up the two layers, whose middles are held while the interfaces relax, and the barriers are the mean of its two interfaces'."}, "check_against_measurements": {"summary": "The barrier for holes was compared with five measured junctions (Schafranek et al., 2011; Treske et al., 2015; Baniecki et al., 2017; Kim et al., 2019; Hoffmann et al., 2026), which are too few for a verdict. Two of the five are photoemission values that their authors think 0.3 and 0.4 eV too small, and two more junctions were left out since laboratories disagree. Its mean error was 0.58 eV in a value, more than the measured values' mean size of 0.34 eV, and 0.43 eV in a change between two junctions, which beats predicting no change (0.73 eV) only through one of the five. Two barriers calculated as 1.1 eV were measured as 0.16 and 0.30 eV, and one calculated as −0.54 eV as 0.15 eV. HSE06, which hadn't been chosen beforehand, did better on the same five, with 0.37 eV in a value and 0.16 eV in a change. The barrier for electrons did worse than predicting no change, with a mean error of 1.2 eV on six junctions, whose values were derived from valence offsets and gaps, or from tunnelling fits that their authors call underestimates (Kim et al., 2017 and 2019; Cho et al., 2021). Alloys and the gaps are unchecked.", "properties": {"barrier for holes": {"bar": "missed, with too few cases, an error in a change of 0.43 eV, against a bar of 0.35 and 0.73 for predicting no change, and an error in a value of 0.58 eV, against a bar of 0.17", "least_change_taken_as_resolved": "0.75 eV"}}, "failed": {"barrier for electrons": "an error in a change of 0.83 eV, against a bar of 0.13 and 0.27 for predicting no change"}}, "warnings": "An alloy is one small ordered cell, the interfaces are undoped, and the atoms don't vibrate. Whether a layer could be grown, or would relax its strain, separate or take another structure, is untested. Each bulk layer keeps a centre of inversion, so a ferroelectric is calculated unpolarised. The superlattice's free planes can polarise. In five junctions with a titanate, barring their moves in the plane changed the r²SCAN line-up by up to 0.05 eV. Relaxed in the DFT code's r²SCAN, eleven alloys' lattice constants lay from 0.1% below to 0.8% above the interpolated ones, so an alloy's strains can be out by that much. Two B cations in equal amounts are in rock-salt order, whose gap may be far from a random alloy's. The layers share an AO plane at one interface and a BO₂ plane at the other, and the barriers are the mean of the two. Those planes leave no charge even where the cations' valences differ, so any electron gas is left out.", "definitions": "The barrier for electrons is the second layer's conduction edge less the first's, and that for holes is the first's valence edge less the second's. Of the four methods, the last is the result, and the only one that the check against measurements speaks of. The substrate only sets the lattice in the plane. Strain is positive under tension, against a lattice that in an alloy is interpolated linearly between calculated ones.", "barriers_from_the_first_layer_into_the_second_eV": {"r²SCAN": {"electrons": 2.482, "holes": -0.851}, "HSE06": {"electrons": 2.392, "holes": -0.524}, "dielectric-dependent hybrid": {"electrons": 2.453, "holes": -0.407}, "that hybrid with spin–orbit coupling": {"electrons": 2.457, "holes": -0.602}}, "calculated_alignment": "staggered (type II)", "layers": [{"material": "Ba₀.₅Ca₀.₅Zr₀.₇₅Ti₀.₂₅O₃", "is_an_ordered_model_of_an_alloy": true, "strains_along_the_cell_vectors_in_the_plane_percent": [-0.52, -0.52], "principal_strains_in_the_plane_percent": [-0.52, -0.52], "strain_along_the_growth_percent": 1.18, "mean_bonds_A": {"Zr–O": 2.097, "Ti–O": 1.988}, "mean_B_O_B_angles_degrees": {"in the plane": 159.2, "across the plane": 158.2}, "electronic_permittivity_r2scan": 4.7, "share_of_exact_exchange": 0.213, "orbitals_of_the_edges_r2scan": {"valence": {"O 2p": 0.975, "Zr 4p": 0.006, "Ba 5p": 0.019}, "conduction": {"O 2p": 0.022, "Zr 4d": 0.272, "Ti 3d": 0.7}}, "gap_eV": {"r²SCAN": 3.108, "HSE06": 4.213, "dielectric-dependent hybrid": 4.612, "that hybrid with spin–orbit coupling": 4.593}, "structure_before_relaxing_A": {"symbols": ["O", "O", "O", "O", "O", "O", "O", "O", "O", "O", "O", "O", "Zr", "Zr", "Zr", "Ti", "Ba", "Ca", "Ba", "Ca"], "cell": [[5.708, 0.0, 0.0], [0.0, 5.708, 0.0], [0.0, 0.0, 8.140564]], "positions": [[1.2843, 1.5697, -0.203508], [4.1383, 1.2843, 0.203508], [1.5697, 4.4237, -0.203508], [4.4237, 4.1383, 0.203508], [0.285409, 0.0, 2.035141], [2.568591, 2.854, 2.035141], [1.2843, 1.5697, 4.27379], [4.1383, 1.2843, 3.866774], [1.5697, 4.4237, 4.27379], [4.4237, 4.1383, 3.866774], [-0.285409, 0.0, 6.105423], [3.139409, 2.854, 6.105423], [0.0, 0.0, 0.0], [2.854, 2.854, 0.0], [0.0, 0.0, 4.070282], [2.854, 2.854, 4.070282], [2.854, 0.0, 2.035141], [0.0, 2.854, 2.035141], [2.854, 0.0, 6.105423], [0.0, 2.854, 6.105423]]}, "structure_after_relaxing_A": {"symbols": ["O", "O", "O", "O", "O", "O", "O", "O", "O", "O", "O", "O", "Zr", "Zr", "Zr", "Ti", "Ba", "Ca", "Ba", "Ca"], "cell": [[5.708, 0.0, 0.0], [0.0, 5.708, 0.0], [-0.04059, 0.027022, 8.211051]], "positions": [[1.089216, 1.753448, 7.778665], [4.005083, 1.153882, -0.034031], [1.662327, 4.581141, 8.245082], [4.578194, 3.981574, 0.432386], [0.152823, 0.398803, 2.064183], [2.52907, 2.677112, 2.127599], [1.293599, 1.636318, 4.428359], [4.141264, 1.41213, 4.139026], [1.526146, 4.322892, 4.072026], [4.373811, 4.098705, 3.782692], [5.514586, -0.371781, 6.146868], [3.13834, 3.05791, 6.083452], [0.0, 0.0, 0.0], [2.854, 2.854, 0.0], [-0.020295, 0.013511, 4.105526], [2.833705, 2.867511, 4.105526], [2.901646, -0.039861, 2.103972], [0.089143, 2.804058, 2.192031], [2.765764, 0.066884, 6.107079], [-0.129733, 2.930964, 6.01902]]}}, {"material": "La₀.₅Y₀.₅LuO₃", "is_an_ordered_model_of_an_alloy": true, "strains_along_the_cell_vectors_in_the_plane_percent": [-2.16, -2.16], "principal_strains_in_the_plane_percent": [-2.16, -2.16], "strain_along_the_growth_percent": 2.79, "mean_bonds_A": {"Lu–O": 2.197}, "warning": "The spin–orbit shift of a valence edge with Lu 4f in it is r²SCAN's, and is too large. In LaLuO₃ the DFT code gives 0.21 eV in r²SCAN, and 0.04 eV in the hybrid itself.", "mean_B_O_B_angles_degrees": {"in the plane": 138.3, "across the plane": 138.0}, "electronic_permittivity_r2scan": 4.26, "share_of_exact_exchange": 0.235, "orbitals_of_the_edges_r2scan": {"valence": {"O 2p": 0.682, "Lu 5p": 0.01, "Lu 4f": 0.303}, "conduction": {"O 2s": 0.005, "O 2p": 0.047, "Lu 5d": 0.285, "La 5d": 0.169, "La 4f": 0.415, "Y 4d": 0.077}}, "gap_eV": {"r²SCAN": 4.74, "HSE06": 6.081, "dielectric-dependent hybrid": 6.658, "that hybrid with spin–orbit coupling": 6.447}, "structure_before_relaxing_A": {"symbols": ["O", "O", "O", "O", "O", "O", "O", "O", "O", "O", "O", "O", "Lu", "Lu", "Lu", "Lu", "La", "Y", "La", "Y"], "cell": [[5.708, 0.0, 0.0], [0.0, 5.708, 0.0], [0.0, 0.0, 8.359803]], "positions": [[1.2843, 1.5697, -0.208983], [4.1383, 1.2843, 0.208983], [1.5697, 4.4237, -0.208983], [4.4237, 4.1383, 0.208983], [0.285417, 0.0, 2.089951], [2.568583, 2.854, 2.089951], [1.2843, 1.5697, 4.388885], [4.1383, 1.2843, 3.970919], [1.5697, 4.4237, 4.388885], [4.4237, 4.1383, 3.970919], [-0.285417, 0.0, 6.269853], [3.139417, 2.854, 6.269853], [0.0, 0.0, 0.0], [2.854, 2.854, 0.0], [0.0, 0.0, 4.179902], [2.854, 2.854, 4.179902], [2.854, 0.0, 2.089951], [0.0, 2.854, 2.089951], [2.854, 0.0, 6.269853], [0.0, 2.854, 6.269853]]}, "structure_after_relaxing_A": {"symbols": ["O", "O", "O", "O", "O", "O", "O", "O", "O", "O", "O", "O", "Lu", "Lu", "Lu", "Lu", "La", "Y", "La", "Y"], "cell": [[5.708, 0.0, 0.0], [0.0, 5.708, 0.0], [0.0, 0.0, 8.480864]], "positions": [[1.090786, 1.768243, 7.823474], [3.972129, 1.123564, 0.58219], [1.735871, 4.584436, 7.898674], [4.617214, 3.939757, 0.657391], [0.654953, 0.395624, 2.120216], [2.029182, 3.110038, 2.120216], [1.090786, 1.768243, 4.897823], [3.972129, 1.123564, 3.658242], [1.735871, 4.584436, 4.822622], [4.617214, 3.939757, 3.583042], [5.053047, -0.395624, 6.360648], [3.678818, 2.597962, 6.360648], [0.0, 0.0, 0.0], [2.854, 2.854, 0.0], [0.0, 0.0, 4.240432], [2.854, 2.854, 4.240432], [2.931367, -0.279079, 2.120216], [-0.135765, 2.565123, 2.120216], [2.776633, 0.279079, 6.360648], [0.135765, 3.142877, 6.360648]]}}], "superlattice": {"thicknesses_A": {"Ba₀.₅Ca₀.₅Zr₀.₇₅Ti₀.₂₅O₃": 22.6, "La₀.₅Y₀.₅LuO₃": 27.6}, "atoms_held": [1, 3, 6, 8, 11, 14, 17, 20, 23, 26, 29, 31, 34, 36, 39, 42, 45, 48, 51, 53, 56, 59, 63, 66, 70, 73, 76, 79, 82, 85, 89, 92, 95, 98, 102, 105, 108, 111, 115, 118], "structure_before_relaxing_A": {"symbols": ["O", "O", "O", "O", "O", "O", "O", "O", "O", "O", "O", "O", "O", "O", "O", "O", "O", "O", "O", "O", "O", "O", "O", "O", "O", "O", "O", "O", "O", "O", "O", "O", "O", "Zr", "Zr", "Zr", "Zr", "Zr", "Zr", "Zr", "Zr", "Ti", "Ti", "Ti", "Ba", "Ba", "Ba", "Ca", "Ca", "Ca", "Ba", "Ba", "Ca", "Ca", "Ca", "O", "O", "O", "O", "O", "O", "O", "O", "O", "O", "O", "O", "O", "O", "O", "O", "O", "O", "O", "O", "O", "O", "O", "O", "O", "O", "O", "O", "O", "O", "O", "O", "O", "O", "O", "O", "O", "O", "O", "Lu", "Lu", "Lu", "Lu", "Lu", "Lu", "Lu", "Lu", "Lu", "Lu", "Lu", "Lu", "Lu", "La", "La", "La", "Y", "Y", "Y", "La", "La", "La", "La", "Y", "Y", "Y"], "cell": [[5.708, 0.0, 0.0], [0.0, 5.708, 0.0], [-0.111622, 0.07431, 50.143198]], "positions": [[1.018184, 1.800736, 49.710812], [1.089216, 1.753448, 7.778665], [1.048626, 1.78047, 15.989716], [3.964493, 1.180904, 8.17702], [3.923903, 1.207926, 16.388071], [1.702917, 4.554119, 0.034031], [1.662327, 4.581141, 8.245082], [1.621737, 4.608163, 16.456133], [4.537604, 4.008596, 8.643437], [4.497014, 4.035618, 16.854488], [0.152823, 0.398803, 2.064183], [0.112233, 0.425825, 10.275234], [0.071643, 0.452847, 18.486285], [2.52907, 2.677112, 2.127599], [2.48848, 2.704134, 10.33865], [2.44789, 2.731156, 18.549701], [1.293599, 1.636318, 4.428359], [1.253009, 1.66334, 12.63941], [1.212419, 1.690362, 20.850461], [4.141264, 1.41213, 4.139026], [4.100674, 1.439152, 12.350077], [4.060084, 1.466174, 20.561128], [1.526146, 4.322892, 4.072026], [1.485556, 4.349914, 12.283077], [1.444966, 4.376936, 20.494128], [4.373811, 4.098705, 3.782692], [4.333221, 4.125727, 11.993743], [4.292631, 4.152749, 20.204794], [5.514586, 5.336219, 6.146868], [5.473996, 5.363241, 14.357919], [3.13834, 3.05791, 6.083452], [3.09775, 3.084932, 14.294503], [3.05716, 3.111954, 22.505554], [0.0, -0.0, -0.0], [5.66741, 0.027022, 8.211051], [5.62682, 0.054044, 16.422102], [2.81341, 2.881022, 8.211051], [2.77282, 2.908044, 16.422102], [5.687705, 0.013511, 4.105526], [5.647115, 0.040533, 12.316577], [5.606525, 0.067555, 20.527628], [2.833705, 2.867511, 4.105526], [2.793115, 2.894533, 12.316577], [2.752525, 2.921555, 20.527628], [2.901646, 5.668139, 2.103972], [2.861056, 5.695161, 10.315023], [2.820466, 5.722183, 18.526074], [0.089143, 2.804058, 2.192031], [0.048553, 2.83108, 10.403082], [0.007963, 2.858102, 18.614133], [2.765764, 0.066884, 6.107079], [2.725174, 0.093906, 14.31813], [5.578267, 2.930964, 6.01902], [5.537677, 2.957986, 14.230071], [5.497087, 2.985008, 22.441122], [0.979164, 1.842554, 24.043216], [0.979164, 1.842554, 32.52408], [0.979164, 1.842554, 41.004944], [3.860506, 1.197875, 25.282796], [3.860506, 1.197874, 33.76366], [3.860506, 1.197875, 42.244524], [3.972129, 1.123564, 0.58219], [1.624248, 4.658746, 24.118416], [1.624248, 4.658746, 32.59928], [1.624248, 4.658746, 41.080144], [4.505591, 4.014067, 25.357997], [4.505591, 4.014067, 33.838861], [4.505591, 4.014067, 42.319725], [4.617214, 3.939757, 0.657391], [0.543331, 0.469935, 26.820822], [0.543331, 0.469935, 35.301686], [0.543331, 0.469935, 43.78255], [1.91756, 3.184348, 26.820822], [1.917559, 3.184348, 35.301686], [1.917559, 3.184348, 43.78255], [0.979164, 1.842554, 29.598429], [0.979164, 1.842554, 38.079293], [0.979164, 1.842554, 46.560157], [3.860506, 1.197875, 28.358848], [3.860506, 1.197875, 36.839712], [3.860506, 1.197874, 45.320576], [1.624249, 4.658746, 29.523228], [1.624249, 4.658746, 38.004092], [1.624249, 4.658746, 46.484956], [4.505591, 4.014067, 28.283648], [4.505591, 4.014067, 36.764512], [4.505591, 4.014067, 45.245376], [4.941425, 5.386687, 22.58039], [4.941425, 5.386687, 31.061254], [4.941425, 5.386687, 39.542118], [4.941425, 5.386687, 48.022982], [3.567196, 2.672272, 31.061254], [3.567196, 2.672272, 39.542118], [3.567196, 2.672272, 48.022982], [5.596378, 0.074311, 24.700606], [5.596378, 0.074311, 33.18147], [5.596378, 0.074311, 41.662334], [2.742378, 2.928311, 24.700606], [2.742378, 2.92831, 33.18147], [2.742377, 2.928311, 41.662334], [2.854, 2.854, -0.0], [5.596378, 0.074311, 28.941038], [5.596378, 0.074311, 37.421902], [5.596378, 0.074311, 45.902766], [2.742378, 2.928311, 28.941038], [2.742377, 2.928311, 37.421902], [2.742377, 2.92831, 45.902766], [2.819744, 5.503232, 26.820822], [2.819744, 5.503232, 35.301686], [2.819744, 5.503232, 43.78255], [5.460612, 2.639433, 26.820822], [5.460612, 2.639433, 35.301686], [5.460612, 2.639434, 43.78255], [2.66501, 0.35339, 22.58039], [2.66501, 0.35339, 31.061254], [2.66501, 0.35339, 39.542118], [2.66501, 0.35339, 48.022982], [0.024143, 3.217187, 31.061254], [0.024143, 3.217187, 39.542118], [0.024143, 3.217188, 48.022982]]}, "structure_after_relaxing_A": {"symbols": ["O", "O", "O", "O", "O", "O", "O", "O", "O", "O", "O", "O", "O", "O", "O", "O", "O", "O", "O", "O", "O", "O", "O", "O", "O", "O", "O", "O", "O", "O", "O", "O", "O", "Zr", "Zr", "Zr", "Zr", "Zr", "Zr", "Zr", "Zr", "Ti", "Ti", "Ti", "Ba", "Ba", "Ba", "Ca", "Ca", "Ca", "Ba", "Ba", "Ca", "Ca", "Ca", "O", "O", "O", "O", "O", "O", "O", "O", "O", "O", "O", "O", "O", "O", "O", "O", "O", "O", "O", "O", "O", "O", "O", "O", "O", "O", "O", "O", "O", "O", "O", "O", "O", "O", "O", "O", "O", "O", "O", "Lu", "Lu", "Lu", "Lu", "Lu", "Lu", "Lu", "Lu", "Lu", "Lu", "Lu", "Lu", "Lu", "La", "La", "La", "Y", "Y", "Y", "La", "La", "La", "La", "Y", "Y", "Y"], "cell": [[5.708, 0.0, 0.0], [0.0, 5.708, 0.0], [-0.111622, 0.07431, 50.143198]], "positions": [[1.045469, 1.696323, 49.539456], [1.089216, 1.753448, 7.778665], [1.020941, 1.78798, 16.036437], [3.964493, 1.180904, 8.17702], [3.934933, 1.208762, 16.457222], [1.664948, 4.495945, -0.545933], [1.662327, 4.581141, 8.245082], [1.635235, 4.613293, 16.415143], [4.537604, 4.008596, 8.643437], [4.497406, 4.015331, 16.820495], [0.202526, 0.355608, 2.033571], [0.112233, 0.425825, 10.275234], [0.127644, 0.34502, 18.503379], [2.481202, 2.736876, 2.174386], [2.48848, 2.704134, 10.33865], [2.390871, 2.80085, 18.558145], [1.256156, 1.63502, 4.431905], [1.253009, 1.66334, 12.63941], [1.273352, 1.624719, 20.904387], [4.111052, 1.39494, 4.062253], [4.100674, 1.439152, 12.350077], [4.032767, 1.320721, 20.471877], [1.486864, 4.312773, 4.117486], [1.485556, 4.349914, 12.283077], [1.629947, 4.453373, 20.842622], [4.338615, 4.109699, 3.802484], [4.333221, 4.125727, 11.993743], [4.445107, 4.004868, 20.143176], [5.494023, 5.355731, 6.148423], [5.473996, 5.363241, 14.357919], [3.150009, 3.03584, 6.09808], [3.09775, 3.084932, 14.294503], [3.293164, 2.878219, 22.450225], [-0.035664, -0.018037, -0.056719], [5.66741, 0.027022, 8.211051], [5.627461, 0.016416, 16.427867], [2.81341, 2.881022, 8.211051], [2.756076, 2.896309, 16.440296], [5.671003, 0.002388, 4.099908], [5.647115, 0.040533, 12.316577], [5.652048, 0.053211, 20.580368], [2.812874, 2.859599, 4.082747], [2.793115, 2.894533, 12.316577], [2.896461, 2.940708, 20.592703], [2.862356, 5.631211, 2.09406], [2.861056, 5.695161, 10.315023], [2.826305, 5.676596, 18.551234], [0.081344, 2.772296, 2.338023], [0.048553, 2.83108, 10.403082], [-0.009753, 2.749436, 18.461293], [2.760346, 0.068729, 6.101862], [2.725174, 0.093906, 14.31813], [5.577212, 2.94534, 6.063426], [5.537677, 2.957986, 14.230071], [5.670693, 3.045323, 22.386975], [1.053436, 1.810344, 23.933624], [0.979164, 1.842554, 32.52408], [0.98469, 1.844471, 41.005442], [3.941245, 1.243783, 25.147555], [3.860506, 1.197874, 33.76366], [3.889593, 1.22205, 42.279867], [3.893468, 0.906672, 0.020838], [1.877337, 4.856839, 24.331805], [1.624248, 4.658746, 32.59928], [1.63369, 4.665212, 41.086864], [4.530817, 4.025949, 25.33778], [4.505591, 4.014067, 33.838861], [4.509843, 4.021044, 42.301324], [4.832172, 3.844638, 0.476439], [0.575444, 0.486353, 26.806339], [0.543331, 0.469935, 35.301686], [0.550377, 0.467698, 43.793502], [1.913846, 3.183477, 26.796325], [1.917559, 3.184348, 35.301686], [1.912473, 3.183101, 43.774938], [1.0045, 1.836108, 29.605088], [0.979164, 1.842554, 38.079293], [0.99705, 1.798643, 46.612796], [3.918946, 1.266433, 28.259389], [3.860506, 1.197875, 36.839712], [3.833748, 1.1441, 45.387213], [1.602598, 4.644267, 29.541037], [1.624249, 4.658746, 38.004092], [1.5863, 4.594508, 46.528118], [4.482353, 4.06149, 28.249232], [4.505591, 4.014067, 36.764512], [4.485154, 4.010259, 45.203975], [5.138121, 5.426277, 22.546201], [4.937752, 5.396235, 31.052621], [4.941425, 5.386687, 39.542118], [5.019875, 5.373896, 48.049288], [3.57609, 2.669821, 31.047491], [3.567196, 2.672272, 39.542118], [3.573962, 2.741858, 47.985986], [5.68571, 0.050101, 24.705598], [5.596378, 0.074311, 33.18147], [5.604194, 0.07689, 41.663082], [2.693241, 2.939584, 24.702175], [2.742378, 2.92831, 33.18147], [2.745823, 2.928679, 41.66145], [2.989576, 2.854602, -0.016491], [5.606857, 0.089541, 28.918175], [5.596378, 0.074311, 37.421902], [5.61621, 0.048244, 45.898519], [2.74333, 2.941468, 28.916293], [2.742377, 2.928311, 37.421902], [2.740801, 2.913484, 45.907959], [2.8673, 5.52145, 26.729995], [2.819744, 5.503232, 35.301686], [2.837218, 5.49359, 43.78789], [5.433785, 2.646521, 26.804527], [5.460612, 2.639433, 35.301686], [5.461818, 2.640898, 43.761046], [2.742271, 0.340323, 22.60799], [2.659334, 0.355717, 31.058398], [2.66501, 0.35339, 39.542118], [2.69293, 0.337329, 48.020223], [0.035985, 3.22556, 31.0513], [0.024143, 3.217187, 39.542118], [0.068794, 3.183714, 48.105235]]}}, "run_times": ["r²SCAN relaxation of a strained layer in the DFT code, 4 runs (20 atoms): 64 to 103 s each on 16 vCPUs (AMD EPYC, Intel Xeon).", "r²SCAN bands and permittivity of a strained layer in the DFT code, 2 runs (20 atoms): 153 to 225 s each on 16 vCPUs (Intel Xeon).", "r²SCAN, HSE06, dielectric-dependent hybrid and spin–orbit levels of a strained layer in the DFT code, 2 runs (20 atoms): 339 to 671 s each on 16 vCPUs (Intel Xeon).", "r²SCAN relaxation of the superlattice (120 atoms): 468 s on 16 vCPUs (Intel Xeon)."]}